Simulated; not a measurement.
{"formula": "Na3Tl2TaSe6", "space_group": "C2/m", "property": "orbital make-up of the electronic states", "method": {"name": "r²SCAN+rVV10, with Löwdin's projections of the states", "program": "our DFT code", "known_error": "In our tests on 61 crystals, our DFT code and VASP agreed within 0.05 eV on a centre and 1 point on a share nine times in ten, but another choice of orbitals often changes a share by 10 to 60% of itself, and typically moves a centre by 0.1 eV, or by 0.3 for an early metal's d and 0.7 for a metal's p."}, "notes": ["Our DFT code projects the states on free atoms' orbitals, made orthogonal by Löwdin's method, and our own script averages over energy, so counts and shares are approximate.", "A shell's centre is the mean energy of the middle 80% of its filled states, over all its element's atoms, and its marks are the means around their 10% and 90% points. Its count includes its share of the bonds, so a formally empty shell has one too.", "Energies are from the Fermi level, and states are counted down to −17 eV. A shell may have gaps between its marks, so its centre is a mean and needn't be a level. Weight in a distant band can pull a mark far out, and the centre too.", "Densities of states are of both spins, and are converged to about 5%, except beside narrow peaks and in dips. Those at the Fermi level are averaged over about 0.1 eV, so beside a steep edge they take in its tail.", "The rest of the states lies in shells that aren't named, such as most elements' outer s, or in no orbital, as between the atoms. Most metals' empty p shells aren't projected on, so their neighbours' counts and shares take in part of that weight.", "These states are calculated without spin–orbit coupling, which would split Se 4p, Ta 5d and Tl 6p."], "structure": {"cell": {"a": 7.154, "b": 12.354, "c": 7.101, "beta": 110.05}, "sites": [["Na", "2a", 0, 0, 0], ["Na", "4g", 0, 0.3215, 0], ["Tl", "4h", 0, 0.1645, 0.5], ["Ta", "2d", 0, 0.5, 0.5], ["Se", "4i", 0.284, 0, 0.7267], ["Se", "8j", 0.2235, 0.3514, 0.7275]], "relaxed_in": "r²SCAN+rVV10", "starting_structure": "a calculated one from the Alexandria database"}, "values": {"filled_shells": {"Tl 6s": {"electrons_per_atom": 1.5, "centre_eV": -5.29, "lower_mark_eV": -7.9, "upper_mark_eV": -0.7}, "Tl 6p": {"electrons_per_atom": 1.3, "centre_eV": null, "lower_mark_eV": null, "upper_mark_eV": -1.6}, "Ta 5d": {"electrons_per_atom": 3.6, "centre_eV": null, "lower_mark_eV": null, "upper_mark_eV": -0.7}, "Se 4p": {"electrons_per_atom": 4.7, "centre_eV": -2.51, "lower_mark_eV": -4.7, "upper_mark_eV": -0.9}}, "states_at_the_fermi_level_per_eV_per_atom": 0.13, "mean_states_per_eV_per_atom_in_ranges_from_the_fermi_level": {"−1.5 to 0 eV": 0.53, "−0.3 to 0 eV": 0.17, "0 to 0.3 eV": 0.12, "0 to 1.5 eV": 0.23}, "shares_at_the_fermi_level_percent": {"Se 4p": 48, "Ta 5d": 23, "Tl 6s": 23, "Tl 6p": 3, "the rest": 3}, "states_at_the_fermi_level_per_eV_per_atom_of_its_element": {"Tl 6s": 0.17, "Tl 6p": 0.025, "Ta 5d": 0.35, "Se 4p": 0.12}}, "ground_state": {"method": "r²SCAN+rVV10", "program": "our DFT code", "energy_above_hull_meV_per_atom": 23, "magnetic_order": "none"}, "notes_on_the_results": {"notes": ["Part of Tl 6p lies far down, among the s bands, which pull its lower mark down to −13.0 eV, and can pull its centre too, which comes out at −5.50 eV, so neither is given as a value.", "Part of Ta 5d lies far down, among the s bands, which pull its lower mark down to −8.9 eV, and can pull its centre too, which comes out at −3.23 eV, so neither is given as a value.", "Within 1.5 eV of the Fermi level the density of states, per eV and atom and averaged over about 0.1 eV, is highest (0.94) at −1.10 eV. It stays above half of that from −2.03 to −0.78 eV, which reaches beyond those 1.5 eV. Within 1.5 eV of the Fermi level it is lowest (0.015) at +1.10 eV."]}, "run_times": {"this_property": ["Our DFT code, r²SCAN+rVV10 single point with density of states (12 atoms, 6×6×6 k-mesh, 1,210-point k-mesh for the density of states): 87 s on 16 vCPUs (Intel Xeon)."]}}